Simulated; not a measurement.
{"formula": "Ni4Zn9", "space_group": "I-43m", "property": "relaxed structure and formation energy", "method": {"name": "r²SCAN", "program": "dft", "known_error": "On magnetic metals in our tests, it missed measured formation enthalpies by 0.08 eV per atom and volumes by 2% on average. Its competing phases and elements may have used any of our builds. Put on one zero, their energies agreed within 0.13 meV per atom in nine of ten, but about one magnetic run in fifty ended in another state."}, "notes": ["A learned potential took the relaxation's first steps, and DFT finished it. No distortion of lower symmetry was looked for, except any that an order of spins or orbitals brings, so the crystal may be unstable against one.", "The hull is built from a list of measured and predicted phases of these elements, in the same method. Most of those were relaxed by a learned potential and then loosely by DFT, which in a few left the potential's cell as it was.", "In our tests the cohesive energies of 22 transition metals missed by 0.4 eV per atom on average, and a compound carries its elements' errors in proportion.", "The states at the Fermi level are averaged over about 0.1 eV.", "A label such as Ni1 counts that element's sites, in the structure's order.", "The formation energy is relative to ferromagnetic fcc Ni and hcp Zn.", "Our list of phases has no other structure of this formula, so none was compared."], "caution": "Some of these results are doubtful; see the notes after them.", "structure": {"cell": {"a": 8.74}, "sites": [["Ni", "8c", 0.1007, 0.1007, 0.1007], ["Ni", "8c", 0.3319, 0.3319, 0.3319], ["Zn", "12e", 0.351, 0, 0], ["Zn", "24g", 0.2009, 0.2009, 0.5531]], "relaxed_in": "r²SCAN", "before_relaxation": {"source": "a guess, made by putting other elements into another crystal's structure, and relaxing or resizing it with learned potentials", "space_group": "I-43m", "cell": {"a": 8.739}, "sites": [["Ni", "8c", 0.0999, 0.0999, 0.0999], ["Ni", "8c", 0.3327, 0.3327, 0.3327], ["Zn", "12e", 0.3505, 0, 0], ["Zn", "24g", 0.201, 0.201, 0.5539]]}}, "values": {"formation_energy_eV_per_atom": -0.148, "energy_above_hull_meV_per_atom": 68, "cohesive_energy_eV_per_atom": 2.6, "band_gap_eV": 0.0, "states_at_fermi_level_per_eV_per_atom": 0.57, "unenhanced_sommerfeld_coefficient_mJ_per_K2_per_mol_of_atoms": 1.35, "density_g_per_cm3": 8.19, "volume_Å3_per_atom": 12.84, "magnetic_order": "ferromagnetic", "kind_of_order_is_decided_in_this_method": false, "net_moment_μB_per_formula_unit": 0.56, "dimensions_of_bonding": 3, "is_polar": false, "nearest_neighbours_Å": {"Ni–Zn": 2.47}, "neighbours": {"Ni1": "6 Zn (3 at 2.49 and 3 at 2.52 Å) and 6 Ni at 2.49 Å [icosahedron]", "Ni2": "9 Zn (3 at 2.47, 3 at 2.52 and 3 at 2.62 Å) and 3 Ni at 2.49 Å [icosahedron]", "Zn1": "4 Ni (2 at 2.52 and 2 at 2.62 Å) and 9 Zn (7 at 2.60 to 2.69 and 2 at 3.05 Å)", "Zn2": "3 Ni (1 at 2.47, 1 at 2.49 and 1 at 2.52 Å) and 10 Zn (7 at 2.62 to 2.71 and 3 at 3.04 to 3.05 Å)"}, "lowest_mixture_of_other_formulas": [{"formula": "Ni16Zn53", "space_group": "Cmce", "share_of_atoms": 0.717, "formation_energy_eV_per_atom": -0.201, "structure_is_from": "the Materials Project"}, {"formula": "NiZn", "space_group": "P4/mmm", "share_of_atoms": 0.283, "formation_energy_eV_per_atom": -0.254, "structure_is_from": "the Materials Project"}], "energy_above_that_mixture_meV_per_atom": 68}, "notes_on_the_results": {"notes": ["The relaxed crystal is itself among the listed phases, one built by analogy with a form of Fe₄Zn₉.", "The magnetic order is undecided, since the lowest states are too close to rank with confidence. DFT often gives a metal weak moments that the real one lacks, so this one's may not be real."]}, "run_times": {"relaxation_and_ground_state": ["The learned potential PET-OMat, first guess at the structure, which DFT may not use (26 atoms): 13 s on 4 vCPUs (AMD EPYC).", "r²SCAN single point, 6 runs (26 atoms): from 29 s (5×5×5 k-mesh, light settings) to 79 s (108 k-points, spin-polarised, light settings) on 4 vCPUs (Intel Xeon), summing to 5.9 min.", "r²SCAN single point, 11 runs (spin-polarised): from 26 s (26 atoms, 128 k-points, light settings) to 2.9 min (52 atoms, 128 k-points) on 16 vCPUs (Intel Xeon), summing to 14 min.", "r²SCAN relaxation, 2 runs (26 atoms, 5×5×5 k-mesh): 16 s (4 steps) and 51 s (spin-polarised, 6 steps) on 16 vCPUs (Intel Xeon).", "r²SCAN single point (26 atoms, 5×5×5 k-mesh, spin-polarised, light settings): 8.7 min on 16 vCPUs (Intel Xeon).", "r²SCAN single point with band energies (26 atoms, 256 k-points, bands at 47 k-points, spin-polarised): 2.2 min on 16 vCPUs (Intel Xeon).", "Together these used 7.3 vCPU-hours."]}}